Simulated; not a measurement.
{"formula": "Ca3TaN3", "space_group": "Cmcm", "property": "infrared spectrum", "method": {"name": "r²SCAN, from the harmonic vibrations at Γ and the Born charges", "program": "dft", "known_error": "In our tests of r²SCAN on 200 measured infrared and Raman lines of 41 crystals, half of the frequencies were within 1.6% and nine in ten within 7%, soft ones worst, but no intensity was compared with a measurement."}, "notes": ["By symmetry, the optical modes are 7Ag + 7B1g + 2B2g + 5B3g, seen in Raman spectra alone; 4B1u + 6B2u + 6B3u, seen in infrared spectra alone; and 2Au, seen in neither.", "Only a few kinds of bond are examined in naming a mode's motion, so it may also stretch others.", "The lines are at their harmonic, transverse frequencies. Stability away from Γ wasn't calculated. Intensities are areas, averaged over directions and for a mole of the formula as it's written. A relative one has the largest as 100, and is null where symmetry forbids the line. Brackets give the direction of the field that is absorbed. Only the main shares of the kinetic energy are given.", "The values leave out spin–orbit coupling."], "caution": "Some of these results are doubtful; see the notes after them.", "structure": {"cell": {"a": 8.738, "b": 10.627, "c": 5.146}, "sites": [["Ca", "4c", 0, 0.107, 0.25], ["Ca", "8g", 0.2194, 0.3889, 0.25], ["Ta", "4c", 0, 0.6918, 0.25], ["N", "4c", 0, 0.874, 0.25], ["N", "8g", 0.2032, 0.6174, 0.25]], "relaxed_in": "r²SCAN", "starting_structure": "a calculated one, made by putting other elements into a structure from the Materials Project or the Crystallography Open Database and relaxing it with the learned potential PET-OMat"}, "values": {"infrared_active_lines": 16, "strongest_line_cm-1": 664, "its_intensity_km_per_mol": 1448, "total_intensity_km_per_mol": 5781, "highest_polar_longitudinal_frequency_cm-1": 799, "lines": [{"frequency_cm-1": 34, "symmetry": "B1g", "relative_intensity": null, "raman_active": true, "kinetic_energy": "Ca 66%, Ta 18%, N 16%"}, {"frequency_cm-1": 92, "symmetry": "B3g", "relative_intensity": null, "raman_active": true, "kinetic_energy": "Ta 91%", "motion": "shifts TaN₃ groups"}, {"frequency_cm-1": 110, "symmetry": "Ag", "relative_intensity": null, "raman_active": true, "kinetic_energy": "Ta 83%", "motion": "shifts TaN₃ groups"}, {"frequency_cm-1": 130, "symmetry": "B1g", "relative_intensity": null, "raman_active": true, "kinetic_energy": "Ta 66%, Ca 17%, N 16%", "motion": "shifts TaN₃ groups"}, {"frequency_cm-1": 133, "symmetry": "B3u (∥ a)", "relative_intensity": 12, "raman_active": false, "kinetic_energy": "Ca 81%, Ta 16%"}, {"frequency_cm-1": 160, "symmetry": "B1u (∥ c)", "relative_intensity": 10, "raman_active": false, "kinetic_energy": "Ta 45%, N 30%, Ca 25%", "motion": "bends TaN₃ groups"}, {"frequency_cm-1": 174, "symmetry": "B2g", "relative_intensity": null, "raman_active": true, "kinetic_energy": "Ca 97%"}, {"frequency_cm-1": 183, "symmetry": "B1g", "relative_intensity": null, "raman_active": true, "kinetic_energy": "Ca 85%"}, {"frequency_cm-1": 183, "symmetry": "B2u (∥ b)", "relative_intensity": 17, "raman_active": false, "kinetic_energy": "Ca 68%, Ta 29%"}, {"frequency_cm-1": 187, "symmetry": "Ag", "relative_intensity": null, "raman_active": true, "kinetic_energy": "Ca 98%"}, {"frequency_cm-1": 194, "symmetry": "B1u (∥ c)", "relative_intensity": 0, "raman_active": false, "kinetic_energy": "Ca 99%"}, {"frequency_cm-1": 194, "symmetry": "B3g", "relative_intensity": null, "raman_active": true, "kinetic_energy": "Ca 96%"}, {"frequency_cm-1": 201, "symmetry": "B2u (∥ b)", "relative_intensity": 3, "raman_active": false, "kinetic_energy": "Ca 95%"}, {"frequency_cm-1": 203, "symmetry": "B1u (∥ c)", "relative_intensity": 62, "raman_active": false, "kinetic_energy": "N 58%, Ca 40%"}, {"frequency_cm-1": 207, "symmetry": "B1g", "relative_intensity": null, "raman_active": true, "kinetic_energy": "Ca 96%"}, {"frequency_cm-1": 211, "symmetry": "Au", "relative_intensity": null, "raman_active": false, "kinetic_energy": "Ca 99%"}, {"frequency_cm-1": 212, "symmetry": "B3u (∥ a)", "relative_intensity": 19, "raman_active": false, "kinetic_energy": "Ca 72%, N 19%"}, {"frequency_cm-1": 231, "symmetry": "B3g", "relative_intensity": null, "raman_active": true, "kinetic_energy": "Ca 69%, N 25%"}, {"frequency_cm-1": 233, "symmetry": "Ag", "relative_intensity": null, "raman_active": true, "kinetic_energy": "Ca 86%"}, {"frequency_cm-1": 241, "symmetry": "B3g", "relative_intensity": null, "raman_active": true, "kinetic_energy": "N 92%", "motion": "turns TaN₃ groups"}, {"frequency_cm-1": 242, "symmetry": "B1u (∥ c)", "relative_intensity": 0, "raman_active": false, "kinetic_energy": "N 99%", "motion": "turns TaN₃ groups"}, {"frequency_cm-1": 251, "symmetry": "B2g", "relative_intensity": null, "raman_active": true, "kinetic_energy": "N 97%", "motion": "turns TaN₃ groups"}, {"frequency_cm-1": 262, "symmetry": "B3u (∥ a)", "relative_intensity": 0, "raman_active": false, "kinetic_energy": "Ca 89%"}, {"frequency_cm-1": 275, "symmetry": "B2u (∥ b)", "relative_intensity": 2, "raman_active": false, "kinetic_energy": "Ca 97%"}, {"frequency_cm-1": 285, "symmetry": "Au", "relative_intensity": null, "raman_active": false, "kinetic_energy": "N 99%", "motion": "turns TaN₃ groups"}, {"frequency_cm-1": 289, "symmetry": "Ag", "relative_intensity": null, "raman_active": true, "kinetic_energy": "Ca 99%"}, {"frequency_cm-1": 303, "symmetry": "B2u (∥ b)", "relative_intensity": 27, "raman_active": false, "kinetic_energy": "N 94%", "motion": "bends TaN₃ groups"}, {"frequency_cm-1": 312, "symmetry": "B3u (∥ a)", "relative_intensity": 0, "raman_active": false, "kinetic_energy": "N 80%, Ca 19%", "motion": "turns TaN₃ groups"}, {"frequency_cm-1": 327, "symmetry": "B1g", "relative_intensity": null, "raman_active": true, "kinetic_energy": "N 69%, Ca 30%", "motion": "turns TaN₃ groups"}, {"frequency_cm-1": 345, "symmetry": "B3g", "relative_intensity": null, "raman_active": true, "kinetic_energy": "N 81%, Ca 18%", "motion": "bends TaN₃ groups"}, {"frequency_cm-1": 358, "symmetry": "Ag", "relative_intensity": null, "raman_active": true, "kinetic_energy": "N 91%", "motion": "bends TaN₃ groups"}, {"frequency_cm-1": 440, "symmetry": "B1g", "relative_intensity": null, "raman_active": true, "kinetic_energy": "N 93%", "motion": "bends TaN₃ groups"}, {"frequency_cm-1": 443, "symmetry": "B3u (∥ a)", "relative_intensity": 50, "raman_active": false, "kinetic_energy": "N 94%", "motion": "bends TaN₃ groups"}, {"frequency_cm-1": 627, "symmetry": "B1g", "relative_intensity": null, "raman_active": true, "kinetic_energy": "N 87%", "motion": "stretches Ta–N antisymmetrically"}, {"frequency_cm-1": 664, "symmetry": "B2u (∥ b)", "relative_intensity": 100, "raman_active": false, "kinetic_energy": "N 90%", "motion": "stretches Ta–N antisymmetrically"}, {"frequency_cm-1": 668, "symmetry": "B3u (∥ a)", "relative_intensity": 94, "raman_active": false, "kinetic_energy": "N 90%", "motion": "stretches Ta–N antisymmetrically"}, {"frequency_cm-1": 671, "symmetry": "Ag", "relative_intensity": null, "raman_active": true, "kinetic_energy": "N 90%", "motion": "stretches Ta–N antisymmetrically"}, {"frequency_cm-1": 797, "symmetry": "B2u (∥ b)", "relative_intensity": 0, "raman_active": false, "kinetic_energy": "N 100%", "motion": "stretches Ta–N symmetrically"}, {"frequency_cm-1": 803, "symmetry": "Ag", "relative_intensity": null, "raman_active": true, "kinetic_energy": "N 100%", "motion": "stretches Ta–N symmetrically"}]}, "ground_state": {"method": "r²SCAN", "program": "dft", "energy_above_hull_meV_per_atom": 17, "magnetic_order": "none"}, "notes_on_the_results": {"notes": ["The second strongest line, at 668 cm⁻¹, is 94% as strong as the strongest, so a small error could make them change places.", "The Born charges, as means over directions and each element's atoms, are 2.46 for Ca, −0.38 for Ta and −2.34 for N. A line's dipole needn't follow from the mean Born charges, since their principal values run from 1.56 to 2.94 for Ca, from −5.45 to 2.59 for Ta and from −3.84 to −0.92 for N.", "The remaining notes are on the crystal's structure and ground state.", "At its size, the gap in r²SCAN is typically 20 to 40% too narrow, by our tests, and can be under half the real one."]}, "run_times": {"this_property": ["r²SCAN DFPT Γ-point phonons, permittivity and Born charges with their ground state (14 atoms, 90 k-points, 250-point k-mesh for the density and further k-points of its own for the field's response): 94 s on 16 vCPUs (AMD EPYC)."]}}